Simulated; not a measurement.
{"formula": "ZnSb", "space_group": "Pbca", "property": "sound speeds, the Debye temperature, and rough estimates of the thermal conductivity", "method": {"name": "Christoffel's equation for sound, starting from the crystal as relaxed in LAK", "program": "VASP 6.6.1", "in_general": "The elastic constants, from strained cells in the ground state's own method, give the speeds and the Debye temperature. Cahill's model gives the conductivity of a glass, and Slack's formula a rough one for the crystal, with no scattering calculated and the anharmonicity guessed from Poisson's ratio. In our test on 51 measured crystals, with r²SCAN's elastic constants, Slack's was typically off by a factor of 2.6, either way. The ground state's own program gives the stresses. Our own scripts fit the elastic constants to them, and apply the published formulas."}, "values": {"longitudinal_sound_speed_of_a_polycrystal_in_km/s": null, "shear_sound_speed_of_a_polycrystal_in_km/s": null, "Debye_mean_of_the_sound_speeds_in_km/s": null, "highest_sound_speed_in_any_direction_in_km/s": null, "lowest_sound_speed_in_any_direction_in_km/s": null, "acoustic_impedance_of_a_polycrystal_in_MRayl": null, "Debye_temperature_from_the_elastic_constants_in_K": null, "least_lattice_thermal_conductivity_at_300_K_by_Cahill's_model_in_W/(m_K)": null, "lattice_thermal_conductivity_at_300_K_by_Slack's_formula_in_W/(m_K)": null}, "structure": {"cell": {"a": 6.394, "b": 7.909, "c": 8.379}, "sites": [["Zn", "8c", 0.0349, 0.1034, 0.1276], ["Sb", "8c", 0.1392, 0.5821, 0.8926]], "relaxed_in": "LAK", "starting_structure": "a measured one from the Crystallography Open Database"}, "notes_on_the_results": {"notes": ["Sound, from the elastic constants by VASP's LAK: not settled. Two cells with opposite strains lie on average 0.06 meV per atom lower than they would if their stress were linear in the strain, so the stresses give no reliable elastic constants. That happens where the atoms are about to shift off their places, and any strain of that kind tips them."]}, "run_times": {"this_calculation": ["The learned potential PET-OMat, finite-difference Hessian to precondition DFT's relaxation, 7 runs (16 atoms): 8 to 9 s each on 4 vCPUs, summing to 62 s.", "VASP, LAK relaxation in a fixed cell for the elastic constants, 6 runs (16 atoms, 120 k-points): from 58 min (11 steps) to 3.7 h (14 steps) on 32 vCPUs, summing to 12 h.", "VASP, LAK relaxation in a fixed cell for the elastic constants (16 atoms, 120 k-points, 7 steps): 55 min on 16 vCPUs (AMD EPYC).", "Together these used 398 vCPU-hours."]}}